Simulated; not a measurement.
{"material": "amorphous Ta₀.₇Y₀.₃O₂.₂ on GaN", "family": "amorphous insulators on GaN and silicon carbide", "design": {"channel": "GaN", "host": "Ta", "guest": "Y", "share": 0.3, "nitrogen": 0}, "what": "one periodic stack of amorphous Ta₀.₇Y₀.₃O₂.₂ and GaN(0001), with two interfaces", "formula": "Ga120Ta21Y9H18N120O75", "method": "Quenched from the melt with the learned potential PET-MAD, and partly relaxed in r²SCAN with the channel's inner planes held. The barriers use this stack's line-up, HSE06 edges for the channel, and dielectric-dependent PBE0 edges for the vibrating glass. The channel is two mirrored halves, whose backs are capped with hydrogen and face each other across a gap.", "check_against_measurements": {"summary": "Barriers for holes were compared with 18 photoemission values from three groups, mostly of simple oxides on GaN. A change of insulator within one group's values was 0.63 eV off, against 1.03 eV for predicting no change, but among the metal oxides alone it was hardly better than predicting no change. Barriers for electrons failed the same check (1.6 eV off, no better than no change), and oxynitrides, the interface's own dipole and the other properties are unchecked.", "properties": {"barrier for holes": {"bar": "missed, with an error in a change of 0.63 eV, where 0.5 was allowed and predicting no change gives 1.03", "least_change_taken_as_resolved": "0.65 eV"}}, "failed": {"barrier for electrons": "an error in a change of 1.63 eV, against a bar of 0.50 and 1.60 for predicting no change"}}, "known_limit": "Against 12 measured cases on GaN and SiC, ten of this method's conduction edges were within about 0.8 eV, as often high as low. MgO's was about 3 eV too low, and that of an oxide of Al and Ti 1.5 eV too high. So a change in the barrier for electrons between insulators was no better than predicting none.", "caveats": ["By our own rule, a cell is partly crystallised if its cations' strongest Bragg peak is over half a perfect crystal's. Glassy ones have 0.15 to 0.4 of it, and some lie between.", "The hybrid's gaps of these glasses can miss those of real films by about 2 eV either way. Silica's is 9.9 eV against a measured 8.9 (Afanas'ev and Stesmans, 2000), and MgO's barriers on GaN are 2.3 eV for holes and 0.1 for electrons, against a measured 1.2 and 2.8 (Supardan and colleagues, 2019)."], "against_photoemission": "This very pair wasn't compared. In the check's Ta₂O₅ on GaN, the insulator's conduction edge over the channel's valence edge is 0.78 eV above one group's measured value, and the barrier for holes is 0.44 eV above one group's measured value. This design may miss by another amount.", "quench_ps": 13.8, "partly_crystallised": false, "strongest_bragg_peak_of_the_cations": 0.266, "barriers_ev": {"electrons": 1.5, "holes": 1.2}, "r2scan_gap_at_one_k_point_ev": 2.311, "largest_force_left_ev_angstrom": 0.563, "structure_from_learned_potential": {"lattice_angstrom": [[9.567, 5.524, 0.0], [-9.567, 5.524, 0.0], [0.0, 0.0, 44.318]], "sites_fractional": [["Ga", 0.0025, 0.5019, 0.6316], ["Ga", 0.1703, 0.8344, 0.6335], ["Ga", 0.9998, 0.0025, 0.6353], ["Ga", 0.1675, 0.3347, 0.6342], ["Ga", 0.3347, 0.6671, 0.6317], ["Ga", 0.3366, 0.1657, 0.6324], ["Ga", 0.4958, 0.4969, 0.6335], ["Ga", 0.6692, 0.8317, 0.6325], ["Ga", 0.5008, 0.9969, 0.6338], ["Ga", 0.668, 0.3358, 0.6305], ["Ga", 0.8335, 0.6678, 0.6342], ["Ga", 0.8337, 0.1694, 0.6302], ["N", 0.1683, 0.669, 0.618], ["N", 0.3352, 0.9982, 0.6182], ["N", 0.1681, 0.1669, 0.6201], ["N", 0.3311, 0.4992, 0.6181], ["N", 0.5019, 0.833, 0.6182], ["N", 0.4996, 0.333, 0.6181], ["N", 0.6657, 0.6606, 0.6189], ["N", 0.8366, 0.0021, 0.6182], ["N", 0.664, 0.1655, 0.6185], ["N", 0.8369, 0.5042, 0.6176], ["N", 0.0017, 0.8365, 0.6207], ["N", 0.0035, 0.3365, 0.6178], ["Ga", 0.1671, 0.6673, 0.5743], ["Ga", 0.3337, 0.9994, 0.5745], ["Ga", 0.1665, 0.1666, 0.5753], ["Ga", 0.3329, 0.4996, 0.5745], ["Ga", 0.5003, 0.8335, 0.5745], ["Ga", 0.4996, 0.3335, 0.5743], ["Ga", 0.6665, 0.6652, 0.5749], ["Ga", 0.8342, 0.9998, 0.5744], ["Ga", 0.6656, 0.1658, 0.5742], ["Ga", 0.8343, 0.5014, 0.5741], ["Ga", 0.0003, 0.834, 0.5755], ["Ga", 0.0014, 0.3344, 0.5741], ["N", 0.0, 0.5, 0.5601], ["N", 0.1667, 0.8333, 0.5601], ["N", 0.0, 0.0, 0.5601], ["N", 0.1667, 0.3333, 0.5601], ["N", 0.3333, 0.6667, 0.5601], ["N", 0.3333, 0.1667, 0.5601], ["N", 0.5, 0.5, 0.5601], ["N", 0.6667, 0.8333, 0.5601], ["N", 0.5, 0.0, 0.5601], ["N", 0.6667, 0.3333, 0.5601], ["N", 0.8333, 0.6667, 0.5601], ["N", 0.8333, 0.1667, 0.5601], ["Ga", 0.0, 0.5, 0.5159], ["Ga", 0.1667, 0.8333, 0.5159], ["Ga", 0.0, 0.0, 0.5159], ["Ga", 0.1667, 0.3333, 0.5159], ["Ga", 0.3333, 0.6667, 0.5159], ["Ga", 0.3333, 0.1667, 0.5159], ["Ga", 0.5, 0.5, 0.5159], ["Ga", 0.6667, 0.8333, 0.5159], ["Ga", 0.5, 0.0, 0.5159], ["Ga", 0.6667, 0.3333, 0.5159], ["Ga", 0.8333, 0.6667, 0.5159], ["Ga", 0.8333, 0.1667, 0.5159], ["N", 0.1667, 0.6667, 0.5014], ["N", 0.3333, 1.0, 0.5014], ["N", 0.1667, 0.1667, 0.5014], ["N", 0.3333, 0.5, 0.5014], ["N", 0.5, 0.8333, 0.5014], ["N", 0.5, 0.3333, 0.5014], ["N", 0.6667, 0.6667, 0.5014], ["N", 0.8333, 1.0, 0.5014], ["N", 0.6667, 0.1667, 0.5014], ["N", 0.8333, 0.5, 0.5014], ["N", 0.0, 0.8333, 0.5014], ["N", 1.0, 0.3333, 0.5014], ["Ga", 0.1667, 0.6667, 0.4573], ["Ga", 0.3333, 1.0, 0.4573], ["Ga", 0.1667, 0.1667, 0.4573], ["Ga", 0.3333, 0.5, 0.4573], ["Ga", 0.5, 0.8333, 0.4573], ["Ga", 0.5, 0.3333, 0.4573], ["Ga", 0.6667, 0.6667, 0.4573], ["Ga", 0.8333, 1.0, 0.4573], ["Ga", 0.6667, 0.1667, 0.4573], ["Ga", 0.8333, 0.5, 0.4573], ["Ga", 0.0, 0.8333, 0.4573], ["Ga", 1.0, 0.3333, 0.4573], ["N", 0.0, 0.5, 0.4428], ["N", 0.1667, 0.8333, 0.4428], ["N", 0.0, 0.0, 0.4428], ["N", 0.1667, 0.3333, 0.4428], ["N", 0.3333, 0.6667, 0.4428], ["N", 0.3333, 0.1667, 0.4428], ["N", 0.5, 0.5, 0.4428], ["N", 0.6667, 0.8333, 0.4428], ["N", 0.5, 0.0, 0.4428], ["N", 0.6667, 0.3333, 0.4428], ["N", 0.8333, 0.6667, 0.4428], ["N", 0.8333, 0.1667, 0.4428], ["Ga", 0.0, 0.5, 0.3987], ["Ga", 0.1667, 0.8333, 0.3987], ["Ga", 0.0, 0.0, 0.3987], ["Ga", 0.1667, 0.3333, 0.3987], ["Ga", 0.3333, 0.6667, 0.3987], ["Ga", 0.3333, 0.1667, 0.3987], ["Ga", 0.5, 0.5, 0.3987], ["Ga", 0.6667, 0.8333, 0.3987], ["Ga", 0.5, 0.0, 0.3987], ["Ga", 0.6667, 0.3333, 0.3987], ["Ga", 0.8333, 0.6667, 0.3987], ["Ga", 0.8333, 0.1667, 0.3987], ["N", 0.1667, 0.6667, 0.3842], ["N", 0.3333, 1.0, 0.3842], ["N", 0.1667, 0.1667, 0.3842], ["N", 0.3333, 0.5, 0.3842], ["N", 0.5, 0.8333, 0.3842], ["N", 0.5, 0.3333, 0.3842], ["N", 0.6667, 0.6667, 0.3842], ["N", 0.8333, 1.0, 0.3842], ["N", 0.6667, 0.1667, 0.3842], ["N", 0.8333, 0.5, 0.3842], ["N", 0.0, 0.8333, 0.3842], ["N", 1.0, 0.3333, 0.3842], ["H", 0.3333, 1.0, 0.3612], ["H", 0.1667, 0.1667, 0.3612], ["H", 0.3333, 0.5, 0.3612], ["H", 0.5, 0.8333, 0.3612], ["H", 0.6667, 0.6667, 0.3612], ["H", 0.6667, 0.1667, 0.3612], ["H", 0.8333, 0.5, 0.3612], ["H", 0.0, 0.8333, 0.3612], ["H", 1.0, 0.3333, 0.3612], ["Ga", 0.0008, 0.5075, 0.9999], ["Ga", 0.1679, 0.8348, 0.9982], ["Ga", 0.998, 0.004, 0.0009], ["Ga", 0.1676, 0.3365, 0.0077], ["Ga", 0.3311, 0.6697, 0.0004], ["Ga", 0.3325, 0.1679, 0.9987], ["Ga", 0.4996, 0.4992, 0.999], ["Ga", 0.6653, 0.8362, 0.0011], ["Ga", 0.5009, 0.0082, 0.9978], ["Ga", 0.6696, 0.338, 0.9995], ["Ga", 0.8376, 0.6747, 0.0033], ["Ga", 0.8301, 0.1696, 0.0011], ["N", 0.1656, 0.67, 0.0152], ["N", 0.331, 0.0023, 0.0136], ["N", 0.1664, 0.1691, 0.0152], ["N", 0.3356, 0.5038, 0.0148], ["N", 0.498, 0.8377, 0.0136], ["N", 0.5002, 0.3334, 0.0136], ["N", 0.6638, 0.6671, 0.0141], ["N", 0.8323, 0.0038, 0.0156], ["N", 0.6677, 0.1728, 0.0151], ["N", 0.834, 0.5037, 0.0155], ["N", 0.006, 0.8422, 0.0152], ["N", 0.0003, 0.3386, 0.0138], ["Ga", 0.1663, 0.6676, 0.0586], ["Ga", 0.333, 0.9999, 0.0576], ["Ga", 0.167, 0.1651, 0.0594], ["Ga", 0.3357, 0.5024, 0.0593], ["Ga", 0.4998, 0.8349, 0.058], ["Ga", 0.5003, 0.3329, 0.0579], ["Ga", 0.666, 0.6666, 0.0586], ["Ga", 0.8334, 0.0004, 0.059], ["Ga", 0.666, 0.1672, 0.0585], ["Ga", 0.833, 0.4996, 0.0589], ["Ga", 0.0021, 0.8349, 0.0588], ["Ga", 0.9982, 0.334, 0.0592], ["N", 0.0, 0.5, 0.073], ["N", 0.1667, 0.8333, 0.073], ["N", 0.0, 0.0, 0.073], ["N", 0.1667, 0.3333, 0.073], ["N", 0.3333, 0.6667, 0.073], ["N", 0.3333, 0.1667, 0.073], ["N", 0.5, 0.5, 0.073], ["N", 0.6667, 0.8333, 0.073], ["N", 0.5, 0.0, 0.073], ["N", 0.6667, 0.3333, 0.073], ["N", 0.8333, 0.6667, 0.073], ["N", 0.8333, 0.1667, 0.073], ["Ga", 0.0, 0.5, 0.1172], ["Ga", 0.1667, 0.8333, 0.1172], ["Ga", 0.0, 0.0, 0.1172], ["Ga", 0.1667, 0.3333, 0.1172], ["Ga", 0.3333, 0.6667, 0.1172], ["Ga", 0.3333, 0.1667, 0.1172], ["Ga", 0.5, 0.5, 0.1172], ["Ga", 0.6667, 0.8333, 0.1172], ["Ga", 0.5, 0.0, 0.1172], ["Ga", 0.6667, 0.3333, 0.1172], ["Ga", 0.8333, 0.6667, 0.1172], ["Ga", 0.8333, 0.1667, 0.1172], ["N", 0.1667, 0.6667, 0.1317], ["N", 0.3333, 1.0, 0.1317], ["N", 0.1667, 0.1667, 0.1317], ["N", 0.3333, 0.5, 0.1317], ["N", 0.5, 0.8333, 0.1317], ["N", 0.5, 0.3333, 0.1317], ["N", 0.6667, 0.6667, 0.1317], ["N", 0.8333, 1.0, 0.1317], ["N", 0.6667, 0.1667, 0.1317], ["N", 0.8333, 0.5, 0.1317], ["N", 0.0, 0.8333, 0.1317], ["N", 1.0, 0.3333, 0.1317], ["Ga", 0.1667, 0.6667, 0.1758], ["Ga", 0.3333, 1.0, 0.1758], ["Ga", 0.1667, 0.1667, 0.1758], ["Ga", 0.3333, 0.5, 0.1758], ["Ga", 0.5, 0.8333, 0.1758], ["Ga", 0.5, 0.3333, 0.1758], ["Ga", 0.6667, 0.6667, 0.1758], ["Ga", 0.8333, 1.0, 0.1758], ["Ga", 0.6667, 0.1667, 0.1758], ["Ga", 0.8333, 0.5, 0.1758], ["Ga", 0.0, 0.8333, 0.1758], ["Ga", 1.0, 0.3333, 0.1758], ["N", 0.0, 0.5, 0.1903], ["N", 0.1667, 0.8333, 0.1903], ["N", 0.0, 0.0, 0.1903], ["N", 0.1667, 0.3333, 0.1903], ["N", 0.3333, 0.6667, 0.1903], ["N", 0.3333, 0.1667, 0.1903], ["N", 0.5, 0.5, 0.1903], ["N", 0.6667, 0.8333, 0.1903], ["N", 0.5, 0.0, 0.1903], ["N", 0.6667, 0.3333, 0.1903], ["N", 0.8333, 0.6667, 0.1903], ["N", 0.8333, 0.1667, 0.1903], ["Ga", 0.0, 0.5, 0.2344], ["Ga", 0.1667, 0.8333, 0.2344], ["Ga", 0.0, 0.0, 0.2344], ["Ga", 0.1667, 0.3333, 0.2344], ["Ga", 0.3333, 0.6667, 0.2344], ["Ga", 0.3333, 0.1667, 0.2344], ["Ga", 0.5, 0.5, 0.2344], ["Ga", 0.6667, 0.8333, 0.2344], ["Ga", 0.5, 0.0, 0.2344], ["Ga", 0.6667, 0.3333, 0.2344], ["Ga", 0.8333, 0.6667, 0.2344], ["Ga", 0.8333, 0.1667, 0.2344], ["N", 0.1667, 0.6667, 0.2489], ["N", 0.3333, 1.0, 0.2489], ["N", 0.1667, 0.1667, 0.2489], ["N", 0.3333, 0.5, 0.2489], ["N", 0.5, 0.8333, 0.2489], ["N", 0.5, 0.3333, 0.2489], ["N", 0.6667, 0.6667, 0.2489], ["N", 0.8333, 1.0, 0.2489], ["N", 0.6667, 0.1667, 0.2489], ["N", 0.8333, 0.5, 0.2489], ["N", 0.0, 0.8333, 0.2489], ["N", 1.0, 0.3333, 0.2489], ["H", 0.3333, 1.0, 0.2719], ["H", 0.1667, 0.1667, 0.2719], ["H", 0.3333, 0.5, 0.2719], ["H", 0.5, 0.8333, 0.2719], ["H", 0.6667, 0.6667, 0.2719], ["H", 0.6667, 0.1667, 0.2719], ["H", 0.8333, 0.5, 0.2719], ["H", 0.0, 0.8333, 0.2719], ["H", 1.0, 0.3333, 0.2719], ["O", 0.9405, 0.1938, 0.9024], ["Ta", 0.9607, 0.1616, 0.6967], ["O", 0.2822, 0.9891, 0.8385], ["O", 0.7097, 0.5777, 0.853], ["O", 0.3552, 0.1368, 0.6728], ["O", 0.7893, 0.0294, 0.7192], ["O", 0.2441, 0.7259, 0.8508], ["Ta", 0.8361, 0.502, 0.6959], ["O", 0.0091, 0.529, 0.6736], ["O", 0.9925, 0.1854, 0.8499], ["O", 0.4685, 0.6105, 0.723], ["O", 0.6962, 0.0112, 0.9074], ["O", 0.1988, 0.7349, 0.7885], ["O", 0.681, 0.8236, 0.672], ["Ta", 0.1887, 0.6749, 0.7006], ["O", 0.214, 0.2993, 0.9093], ["O", 0.8245, 0.1663, 0.9594], ["Y", 0.6329, 0.1762, 0.9242], ["Ta", 0.6346, 0.6331, 0.8858], ["O", 0.1953, 0.5285, 0.7221], ["O", 0.3007, 0.1872, 0.9586], ["O", 0.213, 0.0413, 0.8949], ["Ta", 0.8254, 0.9717, 0.7584], ["O", 0.846, 0.1148, 0.783], ["O", 0.7415, 0.3756, 0.8359], ["Ta", 0.2595, 0.4461, 0.8078], ["O", 0.1394, 0.5027, 0.9077], ["O", 0.8736, 0.6939, 0.9627], ["O", 0.8217, 0.3466, 0.7213], ["O", 0.4705, 0.4718, 0.9582], ["O", 0.7042, 0.3783, 0.9578], ["O", 0.3583, 0.6112, 0.7831], ["O", 0.0295, 0.2659, 0.731], ["O", 0.9755, 0.6799, 0.8423], ["O", 0.3388, 0.8243, 0.7234], ["Ta", 0.4033, 0.8477, 0.7769], ["O", 0.4567, 0.2857, 0.8453], ["O", 0.466, 0.4949, 0.8976], ["O", 0.6864, 0.8579, 0.9601], ["O", 0.4662, 0.8783, 0.8153], ["Ta", 0.3785, 0.331, 0.9293], ["O", 0.8751, 0.8887, 0.8501], ["O", 0.7568, 0.6408, 0.9145], ["O", 0.7161, 0.0521, 0.848], ["Ta", 0.3718, 0.1218, 0.8709], ["Y", 0.0541, 0.8999, 0.9264], ["O", 0.5363, 0.3197, 0.7803], ["Y", 0.0085, 0.4272, 0.7528], ["Ta", 0.6623, 0.3162, 0.748], ["O", 0.7433, 0.5891, 0.7966], ["Ta", 0.8178, 0.0103, 0.9387], ["O", 0.0744, 0.4071, 0.7985], ["O", 0.7628, 0.8355, 0.794], ["O", 0.994, 0.526, 0.9582], ["O", 0.6995, 0.3772, 0.6708], ["Y", 0.9726, 0.8483, 0.7132], ["O", 0.703, 0.4864, 0.7299], ["O", 0.193, 0.8347, 0.676], ["Ta", 0.869, 0.4992, 0.8641], ["O", 0.8879, 0.9374, 0.9066], ["O", 0.5014, 0.0696, 0.8807], ["O", 0.516, 0.1611, 0.7262], ["O", 0.9763, 0.4184, 0.8595], ["O", 0.7706, 0.7872, 0.7369], ["O", 0.2447, 0.285, 0.7928], ["O", 0.7896, 0.3313, 0.7778], ["O", 0.0368, 0.8633, 0.8018], ["O", 0.3192, 0.3116, 0.7296], ["O", 0.8573, 0.6721, 0.6771], ["O", 0.2376, 0.4327, 0.8508], ["Ta", 0.1945, 0.6776, 0.9303], ["O", 0.485, 0.5122, 0.8131], ["O", 0.2928, 0.6449, 0.9604], ["O", 0.9862, 0.0129, 0.9595], ["O", 0.7811, 0.4134, 0.901], ["O", 0.6185, 0.7857, 0.8749], ["Y", 0.4788, 0.8685, 0.8654], ["O", 0.3195, 0.6579, 0.6736], ["Ta", 0.1697, 0.7978, 0.8255], ["Y", 0.2549, 0.1322, 0.7625], ["O", 0.1484, 0.3199, 0.6766], ["O", 0.5758, 0.862, 0.7577], ["O", 0.4921, 0.9775, 0.676], ["O", 0.0098, 0.6664, 0.9093], ["O", 0.3364, 0.7988, 0.9071], ["Ta", 0.1044, 0.3489, 0.884], ["O", 0.4751, 0.2573, 0.9081], ["O", 0.3834, 0.0019, 0.7731], ["O", 0.0107, 0.0166, 0.7504], ["O", 0.856, 0.2015, 0.671], ["Ta", 0.3674, 0.0212, 0.7006], ["O", 0.0153, 0.6394, 0.7236], ["O", 0.9981, 0.0183, 0.6787], ["O", 0.514, 0.0589, 0.9593], ["Ta", 0.8446, 0.0306, 0.8713], ["Y", 0.5792, 0.6512, 0.7669], ["Ta", 0.3236, 0.4454, 0.7048], ["O", 0.4364, 0.4533, 0.6728], ["Ta", 0.5882, 0.423, 0.8174], ["O", 0.2073, 0.9856, 0.7237], ["Y", 0.5604, 0.8365, 0.7052], ["Ta", 0.8489, 0.5461, 0.9376], ["O", 0.171, 0.8221, 0.9562], ["Y", 0.8557, 0.2445, 0.8194], ["Ta", 0.8614, 0.7709, 0.8181]]}, "structure_after_r2scan": {"lattice_angstrom": [[9.567, 5.524, 0.0], [-9.567, 5.524, 0.0], [0.0, 0.0, 44.318]], "sites_fractional": [["Ga", 0.0008, 0.5021, 0.6316], ["Ga", 0.1688, 0.8358, 0.6338], ["Ga", 0.9983, 0.0027, 0.6357], ["Ga", 0.165, 0.3326, 0.6357], ["Ga", 0.3333, 0.6676, 0.631], ["Ga", 0.3347, 0.1665, 0.6328], ["Ga", 0.4942, 0.4968, 0.6336], ["Ga", 0.6683, 0.8321, 0.6325], ["Ga", 0.4997, 0.9982, 0.6338], ["Ga", 0.6675, 0.3358, 0.6308], ["Ga", 0.8324, 0.6683, 0.6343], ["Ga", 0.8338, 0.1679, 0.6319], ["N", 0.1664, 0.67, 0.6181], ["N", 0.3342, 0.9993, 0.6184], ["N", 0.1668, 0.1671, 0.6202], ["N", 0.3287, 0.4981, 0.6185], ["N", 0.5008, 0.8343, 0.6181], ["N", 0.499, 0.3328, 0.6184], ["N", 0.6643, 0.6606, 0.619], ["N", 0.8355, 0.0016, 0.6183], ["N", 0.6652, 0.1661, 0.6191], ["N", 0.8356, 0.5045, 0.6178], ["N", 0.0005, 0.8365, 0.6207], ["N", 0.0023, 0.3362, 0.6186], ["Ga", 0.1666, 0.6675, 0.5743], ["Ga", 0.3336, 0.9996, 0.5747], ["Ga", 0.1662, 0.1668, 0.5755], ["Ga", 0.3322, 0.499, 0.5748], ["Ga", 0.5004, 0.8339, 0.5745], ["Ga", 0.4995, 0.3334, 0.5745], ["Ga", 0.6663, 0.6652, 0.575], ["Ga", 0.8342, 0.0001, 0.5747], ["Ga", 0.6662, 0.166, 0.5747], ["Ga", 0.8341, 0.5015, 0.5743], ["Ga", 0.0001, 0.8341, 0.5756], ["Ga", 0.0012, 0.334, 0.5747], ["N", 0.0, 0.5, 0.5601], ["N", 0.1667, 0.8333, 0.5601], ["N", 0.0, 0.0, 0.5601], ["N", 0.1667, 0.3333, 0.5601], ["N", 0.3333, 0.6667, 0.5601], ["N", 0.3333, 0.1667, 0.5601], ["N", 0.5, 0.5, 0.5601], ["N", 0.6667, 0.8333, 0.5601], ["N", 0.5, 0.0, 0.5601], ["N", 0.6667, 0.3333, 0.5601], ["N", 0.8333, 0.6667, 0.5601], ["N", 0.8333, 0.1667, 0.5601], ["Ga", 0.0, 0.5, 0.5159], ["Ga", 0.1667, 0.8333, 0.5159], ["Ga", 0.0, 0.0, 0.5159], ["Ga", 0.1667, 0.3333, 0.5159], ["Ga", 0.3333, 0.6667, 0.5159], ["Ga", 0.3333, 0.1667, 0.5159], ["Ga", 0.5, 0.5, 0.5159], ["Ga", 0.6667, 0.8333, 0.5159], ["Ga", 0.5, 0.0, 0.5159], ["Ga", 0.6667, 0.3333, 0.5159], ["Ga", 0.8333, 0.6667, 0.5159], ["Ga", 0.8333, 0.1667, 0.5159], ["N", 0.1667, 0.6667, 0.5014], ["N", 0.3333, 1.0, 0.5014], ["N", 0.1667, 0.1667, 0.5014], ["N", 0.3333, 0.5, 0.5014], ["N", 0.5, 0.8333, 0.5014], ["N", 0.5, 0.3333, 0.5014], ["N", 0.6667, 0.6667, 0.5014], ["N", 0.8333, 1.0, 0.5014], ["N", 0.6667, 0.1667, 0.5014], ["N", 0.8333, 0.5, 0.5014], ["N", 0.0, 0.8333, 0.5014], ["N", 1.0, 0.3333, 0.5014], ["Ga", 0.1667, 0.6667, 0.4573], ["Ga", 0.3333, 1.0, 0.4573], ["Ga", 0.1667, 0.1667, 0.4573], ["Ga", 0.3333, 0.5, 0.4573], ["Ga", 0.5, 0.8333, 0.4573], ["Ga", 0.5, 0.3333, 0.4573], ["Ga", 0.6667, 0.6667, 0.4573], ["Ga", 0.8333, 1.0, 0.4573], ["Ga", 0.6667, 0.1667, 0.4573], ["Ga", 0.8333, 0.5, 0.4573], ["Ga", 0.0, 0.8333, 0.4573], ["Ga", 1.0, 0.3333, 0.4573], ["N", 0.0, 0.5, 0.4428], ["N", 0.1667, 0.8333, 0.4428], ["N", 0.0, 0.0, 0.4428], ["N", 0.1667, 0.3333, 0.4428], ["N", 0.3333, 0.6667, 0.4428], ["N", 0.3333, 0.1667, 0.4428], ["N", 0.5, 0.5, 0.4428], ["N", 0.6667, 0.8333, 0.4428], ["N", 0.5, 0.0, 0.4428], ["N", 0.6667, 0.3333, 0.4428], ["N", 0.8333, 0.6667, 0.4428], ["N", 0.8333, 0.1667, 0.4428], ["Ga", 0.0, 0.5, 0.3987], ["Ga", 0.1667, 0.8333, 0.3987], ["Ga", 0.0, 0.0, 0.3987], ["Ga", 0.1667, 0.3333, 0.3987], ["Ga", 0.3333, 0.6667, 0.3987], ["Ga", 0.3333, 0.1667, 0.3987], ["Ga", 0.5, 0.5, 0.3987], ["Ga", 0.6667, 0.8333, 0.3987], ["Ga", 0.5, 0.0, 0.3987], ["Ga", 0.6667, 0.3333, 0.3987], ["Ga", 0.8333, 0.6667, 0.3987], ["Ga", 0.8333, 0.1667, 0.3987], ["N", 0.1667, 0.6667, 0.3842], ["N", 0.3333, 1.0, 0.3842], ["N", 0.1667, 0.1667, 0.3842], ["N", 0.3333, 0.5, 0.3842], ["N", 0.5, 0.8333, 0.3842], ["N", 0.5, 0.3333, 0.3842], ["N", 0.6667, 0.6667, 0.3842], ["N", 0.8333, 1.0, 0.3842], ["N", 0.6667, 0.1667, 0.3842], ["N", 0.8333, 0.5, 0.3842], ["N", 0.0, 0.8333, 0.3842], ["N", 1.0, 0.3333, 0.3842], ["H", 0.3333, 1.0, 0.3612], ["H", 0.1667, 0.1667, 0.3612], ["H", 0.3333, 0.5, 0.3612], ["H", 0.5, 0.8333, 0.3612], ["H", 0.6667, 0.6667, 0.3612], ["H", 0.6667, 0.1667, 0.3612], ["H", 0.8333, 0.5, 0.3612], ["H", 0.0, 0.8333, 0.3612], ["H", 1.0, 0.3333, 0.3612], ["Ga", 0.0013, 0.5032, 0.0009], ["Ga", 0.1687, 0.8301, 0.9964], ["Ga", 0.998, 0.9984, 0.9992], ["Ga", 0.1686, 0.3345, 0.0068], ["Ga", 0.3311, 0.6646, 0.001], ["Ga", 0.3332, 0.169, 0.9979], ["Ga", 0.5012, 0.4981, 0.9993], ["Ga", 0.6646, 0.8338, 0.0011], ["Ga", 0.4999, 0.0038, 0.9977], ["Ga", 0.6675, 0.3332, 0.0002], ["Ga", 0.835, 0.669, 0.0006], ["Ga", 0.8317, 0.1662, 0.0013], ["N", 0.166, 0.6679, 0.0152], ["N", 0.3295, 0.0004, 0.0126], ["N", 0.1643, 0.1649, 0.0143], ["N", 0.3365, 0.4999, 0.0154], ["N", 0.4971, 0.8343, 0.0138], ["N", 0.5004, 0.3315, 0.0142], ["N", 0.6663, 0.6666, 0.014], ["N", 0.8344, 0.0004, 0.0154], ["N", 0.6679, 0.1685, 0.0149], ["N", 0.8334, 0.5009, 0.015], ["N", 0.0041, 0.8353, 0.0133], ["N", 0.0009, 0.3354, 0.0144], ["Ga", 0.1665, 0.668, 0.0586], ["Ga", 0.3324, 0.9996, 0.0571], ["Ga", 0.1665, 0.1645, 0.0589], ["Ga", 0.3355, 0.5016, 0.0595], ["Ga", 0.4997, 0.8345, 0.0581], ["Ga", 0.5, 0.3327, 0.0581], ["Ga", 0.6668, 0.6666, 0.0583], ["Ga", 0.8339, 0.9999, 0.0588], ["Ga", 0.6659, 0.1667, 0.0585], ["Ga", 0.8328, 0.5, 0.0587], ["Ga", 0.0016, 0.8337, 0.0577], ["Ga", 0.9987, 0.3337, 0.0593], ["N", 0.0, 0.5, 0.073], ["N", 0.1667, 0.8333, 0.073], ["N", 0.0, 0.0, 0.073], ["N", 0.1667, 0.3333, 0.073], ["N", 0.3333, 0.6667, 0.073], ["N", 0.3333, 0.1667, 0.073], ["N", 0.5, 0.5, 0.073], ["N", 0.6667, 0.8333, 0.073], ["N", 0.5, 0.0, 0.073], ["N", 0.6667, 0.3333, 0.073], ["N", 0.8333, 0.6667, 0.073], ["N", 0.8333, 0.1667, 0.073], ["Ga", 0.0, 0.5, 0.1172], ["Ga", 0.1667, 0.8333, 0.1172], ["Ga", 0.0, 0.0, 0.1172], ["Ga", 0.1667, 0.3333, 0.1172], ["Ga", 0.3333, 0.6667, 0.1172], ["Ga", 0.3333, 0.1667, 0.1172], ["Ga", 0.5, 0.5, 0.1172], ["Ga", 0.6667, 0.8333, 0.1172], ["Ga", 0.5, 0.0, 0.1172], ["Ga", 0.6667, 0.3333, 0.1172], ["Ga", 0.8333, 0.6667, 0.1172], ["Ga", 0.8333, 0.1667, 0.1172], ["N", 0.1667, 0.6667, 0.1317], ["N", 0.3333, 1.0, 0.1317], ["N", 0.1667, 0.1667, 0.1317], ["N", 0.3333, 0.5, 0.1317], ["N", 0.5, 0.8333, 0.1317], ["N", 0.5, 0.3333, 0.1317], ["N", 0.6667, 0.6667, 0.1317], ["N", 0.8333, 1.0, 0.1317], ["N", 0.6667, 0.1667, 0.1317], ["N", 0.8333, 0.5, 0.1317], ["N", 0.0, 0.8333, 0.1317], ["N", 1.0, 0.3333, 0.1317], ["Ga", 0.1667, 0.6667, 0.1758], ["Ga", 0.3333, 1.0, 0.1758], ["Ga", 0.1667, 0.1667, 0.1758], ["Ga", 0.3333, 0.5, 0.1758], ["Ga", 0.5, 0.8333, 0.1758], ["Ga", 0.5, 0.3333, 0.1758], ["Ga", 0.6667, 0.6667, 0.1758], ["Ga", 0.8333, 1.0, 0.1758], ["Ga", 0.6667, 0.1667, 0.1758], ["Ga", 0.8333, 0.5, 0.1758], ["Ga", 0.0, 0.8333, 0.1758], ["Ga", 1.0, 0.3333, 0.1758], ["N", 0.0, 0.5, 0.1903], ["N", 0.1667, 0.8333, 0.1903], ["N", 0.0, 0.0, 0.1903], ["N", 0.1667, 0.3333, 0.1903], ["N", 0.3333, 0.6667, 0.1903], ["N", 0.3333, 0.1667, 0.1903], ["N", 0.5, 0.5, 0.1903], ["N", 0.6667, 0.8333, 0.1903], ["N", 0.5, 0.0, 0.1903], ["N", 0.6667, 0.3333, 0.1903], ["N", 0.8333, 0.6667, 0.1903], ["N", 0.8333, 0.1667, 0.1903], ["Ga", 0.0, 0.5, 0.2344], ["Ga", 0.1667, 0.8333, 0.2344], ["Ga", 0.0, 0.0, 0.2344], ["Ga", 0.1667, 0.3333, 0.2344], ["Ga", 0.3333, 0.6667, 0.2344], ["Ga", 0.3333, 0.1667, 0.2344], ["Ga", 0.5, 0.5, 0.2344], ["Ga", 0.6667, 0.8333, 0.2344], ["Ga", 0.5, 0.0, 0.2344], ["Ga", 0.6667, 0.3333, 0.2344], ["Ga", 0.8333, 0.6667, 0.2344], ["Ga", 0.8333, 0.1667, 0.2344], ["N", 0.1667, 0.6667, 0.2489], ["N", 0.3333, 1.0, 0.2489], ["N", 0.1667, 0.1667, 0.2489], ["N", 0.3333, 0.5, 0.2489], ["N", 0.5, 0.8333, 0.2489], ["N", 0.5, 0.3333, 0.2489], ["N", 0.6667, 0.6667, 0.2489], ["N", 0.8333, 1.0, 0.2489], ["N", 0.6667, 0.1667, 0.2489], ["N", 0.8333, 0.5, 0.2489], ["N", 0.0, 0.8333, 0.2489], ["N", 1.0, 0.3333, 0.2489], ["H", 0.3333, 1.0, 0.2719], ["H", 0.1667, 0.1667, 0.2719], ["H", 0.3333, 0.5, 0.2719], ["H", 0.5, 0.8333, 0.2719], ["H", 0.6667, 0.6667, 0.2719], ["H", 0.6667, 0.1667, 0.2719], ["H", 0.8333, 0.5, 0.2719], ["H", 0.0, 0.8333, 0.2719], ["H", 1.0, 0.3333, 0.2719], ["O", 0.9626, 0.1462, 0.9034], ["Ta", 0.9558, 0.1491, 0.7014], ["O", 0.2668, 0.9896, 0.8357], ["O", 0.6886, 0.6037, 0.8486], ["O", 0.3455, 0.1371, 0.6736], ["O", 0.7615, 0.0297, 0.7201], ["O", 0.2298, 0.7322, 0.8505], ["Ta", 0.8319, 0.5037, 0.6966], ["O", 0.0049, 0.5309, 0.6736], ["O", 0.98, 0.1785, 0.8501], ["O", 0.4657, 0.6122, 0.7205], ["O", 0.7056, 0.0211, 0.9073], ["O", 0.1848, 0.716, 0.7883], ["O", 0.6719, 0.8207, 0.672], ["Ta", 0.1828, 0.6722, 0.7], ["O", 0.2443, 0.3055, 0.9035], ["O", 0.8391, 0.1619, 0.96], ["Y", 0.6134, 0.1591, 0.922], ["Ta", 0.6756, 0.6763, 0.8867], ["O", 0.1953, 0.5314, 0.7212], ["O", 0.3139, 0.2085, 0.9584], ["O", 0.1909, 0.0143, 0.8944], ["Ta", 0.7968, 0.9577, 0.7569], ["O", 0.8332, 0.0946, 0.785], ["O", 0.7415, 0.3965, 0.8415], ["Ta", 0.2547, 0.4294, 0.8057], ["O", 0.1369, 0.4712, 0.9095], ["O", 0.8511, 0.6673, 0.9589], ["O", 0.819, 0.3489, 0.7225], ["O", 0.4902, 0.4851, 0.9587], ["O", 0.692, 0.3599, 0.9581], ["O", 0.3412, 0.5891, 0.7792], ["O", 0.0234, 0.279, 0.7316], ["O", 0.9656, 0.6745, 0.8428], ["O", 0.3305, 0.8237, 0.7233], ["Ta", 0.3927, 0.8207, 0.7766], ["O", 0.4467, 0.2781, 0.8459], ["O", 0.5185, 0.5314, 0.9022], ["O", 0.6826, 0.8608, 0.9605], ["O", 0.4608, 0.839, 0.8142], ["Ta", 0.399, 0.3477, 0.9283], ["O", 0.8711, 0.8848, 0.8498], ["O", 0.8069, 0.6192, 0.9025], ["O", 0.7097, 0.0576, 0.8485], ["Ta", 0.3498, 0.1081, 0.8706], ["Y", 0.0253, 0.8529, 0.923], ["O", 0.5346, 0.3095, 0.7827], ["Y", 0.0131, 0.442, 0.7543], ["Ta", 0.6637, 0.315, 0.7489], ["O", 0.7363, 0.5754, 0.7952], ["Ta", 0.8221, 0.0059, 0.9386], ["O", 0.0686, 0.3936, 0.7985], ["O", 0.7407, 0.8171, 0.7938], ["O", 0.9882, 0.5053, 0.959], ["O", 0.6996, 0.3755, 0.6713], ["Y", 0.9736, 0.8517, 0.7135], ["O", 0.695, 0.483, 0.7312], ["O", 0.1869, 0.8406, 0.6768], ["Ta", 0.8855, 0.5043, 0.8692], ["O", 0.8271, 0.8658, 0.9072], ["O", 0.4722, 0.0469, 0.8804], ["O", 0.501, 0.1604, 0.7291], ["O", 0.9812, 0.4133, 0.8611], ["O", 0.7706, 0.778, 0.7381], ["O", 0.2367, 0.2661, 0.7919], ["O", 0.791, 0.3329, 0.7794], ["O", 0.0167, 0.8434, 0.7994], ["O", 0.335, 0.3225, 0.7317], ["O", 0.8518, 0.6709, 0.6773], ["O", 0.2322, 0.4188, 0.8494], ["Ta", 0.1952, 0.6513, 0.9297], ["O", 0.4727, 0.4988, 0.8106], ["O", 0.2849, 0.6192, 0.962], ["O", 0.9822, 0.9895, 0.9569], ["O", 0.7897, 0.378, 0.9038], ["O", 0.622, 0.8023, 0.8718], ["Y", 0.4604, 0.854, 0.8633], ["O", 0.3167, 0.6664, 0.6726], ["Ta", 0.1527, 0.7946, 0.8231], ["Y", 0.3079, 0.1474, 0.7644], ["O", 0.1481, 0.3145, 0.6781], ["O", 0.5674, 0.8461, 0.7562], ["O", 0.4855, 0.982, 0.6761], ["O", 0.0228, 0.6339, 0.908], ["O", 0.3406, 0.7672, 0.9069], ["Ta", 0.1042, 0.3278, 0.8819], ["O", 0.472, 0.2513, 0.907], ["O", 0.3837, 0.9822, 0.7764], ["O", 0.9794, 0.0291, 0.7388], ["O", 0.8581, 0.1864, 0.6726], ["Ta", 0.3575, 0.0198, 0.7008], ["O", 0.0113, 0.6379, 0.7238], ["O", 0.9954, 0.0127, 0.6783], ["O", 0.5103, 0.0431, 0.9587], ["Ta", 0.8254, 0.0141, 0.8706], ["Y", 0.5754, 0.6288, 0.763], ["Ta", 0.3216, 0.4401, 0.7049], ["O", 0.4341, 0.4499, 0.6727], ["Ta", 0.5842, 0.4217, 0.82], ["O", 0.208, 0.9914, 0.7273], ["Y", 0.5461, 0.8354, 0.7034], ["Ta", 0.8439, 0.5135, 0.9374], ["O", 0.1602, 0.7997, 0.9545], ["Y", 0.8531, 0.2414, 0.819], ["Ta", 0.84, 0.7556, 0.8168]]}, "definitions": "The barrier for holes is the channel's valence edge less the insulator's, and that for electrons is the insulator's conduction edge less the channel's. By our own rule, the glass's valence edge passes over one filled level for every 20 anions, which in oxides usually puts it 0.2 to 0.7 eV under the highest, and with nitrogen can put it further. Its conduction edge passes over up to as many empty levels that are spread over fewer than ten atoms.", "run_times": ["r²SCAN and HSE06 on the channel's crystal (4 atoms): 11 s on 16 vCPUs (Intel Xeon).", "melt, quench and vibrations of the glass with PET-MAD, 6 runs (96 atoms): 1,650 to 1,811 s each on 4 vCPUs (AMD EPYC).", "r²SCAN relaxation of the glass in the DFT code, 6 runs (96 atoms): 253 to 549 s each on 16 vCPUs (AMD EPYC, Intel Xeon).", "levels of the glass in the DFT code, once with HSE06 and twice with dielectric-dependent PBE0, 6 runs (96 atoms): 205 to 773 s each on 16 vCPUs (AMD EPYC, Intel Xeon).", "melt and quench of the insulator on the channel with PET-MAD, 10 runs (273 atoms): 697 to 4,162 s each on 16 vCPUs (AMD EPYC, Intel Xeon).", "r²SCAN relaxation of the stack in the DFT code, 10 runs (363 atoms): 360 to 824 s each on 16 vCPUs (AMD EPYC, Intel Xeon)."]}